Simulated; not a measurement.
{"formula": "Y5Te", "space_group": "P4/mmm", "property": "Bader charges", "method": {"name": "r²SCAN, with Bader's analysis of the density", "program": "our DFT code", "known_error": "In our tests on over 100 crystals, our DFT code's and VASP's mean charges of an element differed by 0.01 e in the median, and by about 0.3 e at most, in perchlorates, where our DFT code's match a calculation with all the electrons."}, "notes": ["A Bader charge is not an oxidation state: in a salt it's usually smaller, and in an alloy it also counts how the atoms share the space.", "Our own script averages the atoms' charges, and gives any maximum of the density on a bond between two like atoms of a non-metal or metalloid to those atoms.", "Electrons between the atoms, as in an electride, count as an atom's unless the density has a maximum there.", "The values leave out spin–orbit coupling.", "The remaining notes are on the crystal's structure and ground state.", "r²SCAN can give a metal moments that are too large, or that the real one lacks, and can choose the wrong order."], "caution": "Some of these results are doubtful; see the notes after them.", "values": {"mean_charges_e": {"Y": null, "Te": -1.58}, "mean_basin_volumes_Å3": {"Y": 28.3, "Te": 37.4}, "electrons_outside_the_atoms_per_formula_unit": null}, "structure": {"cell": {"a": 3.887, "c": 12.347}, "sites": [["Y", "1a", 0, 0, 0], ["Y", "2g", 0, 0, 0.3594], ["Y", "2h", 0.5, 0.5, 0.1818], ["Te", "1d", 0.5, 0.5, 0.5]], "relaxed_in": "r²SCAN", "starting_structure": "a calculated one from the Alexandria database"}, "ground_state": {"method": "r²SCAN", "program": "our DFT code", "energy_above_hull_meV_per_atom": 109, "magnetic_order": "antiferromagnetic"}, "notes_on_the_results": {"notes": ["The density has maxima away from the nuclei, whose 0.79 electrons per formula unit belong to no atom.", "Some are so faint that a small change of the density could remove them. Y has +0.47 e with them and about +0.32 without, so its charge is not settled.", "The basins leave out 4% of the cell, where the density is under 0.001 electrons per bohr³ or belongs to no atom."]}, "run_times": {"this_property": ["Our DFT code, r²SCAN single point with Bader charges (6 atoms, 486 k-points, spin-polarised): 3.7 min on 4 vCPUs (Intel Xeon)."]}}